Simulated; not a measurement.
{"formula": "Ti6CSb2", "space_group": "I4/mmm", "property": "Bader charges", "method": {"name": "r²SCAN, with Bader's analysis of the density", "program": "our DFT code", "known_error": "In our tests on over 100 crystals, our DFT code's and VASP's mean charges of an element differed by 0.01 e in the median, and by about 0.3 e at most, in perchlorates, where our DFT code's match a calculation with all the electrons."}, "notes": ["A Bader charge is not an oxidation state: in a salt it's usually smaller, and in an alloy it also counts how the atoms share the space.", "Our own script averages the atoms' charges, and gives any maximum of the density on a bond between two like atoms of a non-metal or metalloid to those atoms.", "Electrons between the atoms, as in an electride, count as an atom's unless the density has a maximum there.", "The values leave out spin–orbit coupling."], "caution": "The crystal's structure or ground state is in some doubt; see the notes after the results.", "values": {"mean_charges_e": {"Ti": 0.93, "C": -2.19, "Sb": -1.68}, "mean_basin_volumes_Å3": {"Ti": 12.4, "C": 13.6, "Sb": 28.9}}, "structure": {"cell": {"a": 5.805, "c": 8.679}, "sites": [["Ti", "4e", 0, 0, 0.246], ["Ti", "8h", 0.2596, 0.2596, 0], ["C", "2a", 0, 0, 0], ["Sb", "4d", 0, 0.5, 0.25]], "relaxed_in": "r²SCAN", "starting_structure": "a calculated one from the Alexandria database"}, "ground_state": {"method": "r²SCAN", "program": "our DFT code", "energy_above_hull_meV_per_atom": 74, "magnetic_order": "antiferromagnetic"}, "notes_on_the_results": {"notes": ["The remaining notes are on the crystal's structure and ground state.", "DFT often gives a metal weak moments that the real one lacks, so this one's may not be real.", "In its magnetic order, a distortion strains the crystal by up to 3.0% and shifts atoms by up to 0.06 Å, which is averaged out in the structure that is given."]}, "run_times": {"this_property": ["Our DFT code, r²SCAN single point with Bader charges (18 atoms, 300 k-points, spin-polarised): 70 s on 16 vCPUs (AMD EPYC)."]}}